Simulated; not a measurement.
{"formula": "Fr2NaAl3F12", "space_group": "R-3m", "property": "refractive index and optical absorption", "method": {"name": "r²SCAN by independent particles, moved to HSE06's gap, without excitons, local fields, phonons or spin–orbit coupling", "program": "dft", "known_error": "In our tests on 54 crystals with direct gaps over 1.2 eV, it missed the refractive index measured below the gap by 3% on average, while Abbe numbers were about a quarter too high, and absorption near the edge was often only half the measured."}, "notes": ["The onsets rest on HSE06's gap, which is too narrow in such halides, and leave out excitons, which lower a real edge and so take back part of that error. In our tests on five, that gap lay from 1.5 eV under the measured edge of absorption to 0.3 above it.", "The remaining notes are on the crystal's structure and ground state.", "Nearly all the compounds of Fr from which the hull is built are copies of like elements' compounds, so a missing competing phase is likelier than usual.", "The gap of a halide in r²SCAN is typically 25 to 35% too narrow, by our tests."], "caution": "Some of these results are doubtful; see the notes after them.", "values": {"refractive_index_at_long_wavelengths": 1.45, "electronic_permittivity": 2.11, "refractive_index_at_589_nm": 1.46, "birefringence_at_long_wavelengths": 0.003, "birefringence_at_589_nm": 0.003, "abbe_number": 110, "onset_of_direct_absorption_at_1_per_μm_eV": 9.25, "onset_above_band_gap_eV": 0.17, "onset_of_direct_absorption_at_10_per_μm_eV": 10.19, "direct_absorption_at_589_nm_per_μm": 0, "efficiency_of_an_ideal_solar_cell_0.5_μm_thick_by_direct_absorption_percent": 0.0}, "structure": {"cell": {"a": 7.041, "c": 18.478}, "sites": [["Fr", "6c", 0, 0, 0.3784], ["Na", "3a", 0, 0, 0], ["Al", "9d", 0.5, 0, 0.5], ["F", "18h", 0.1246, 0.8754, 0.1742], ["F", "18h", 0.1519, 0.8481, 0.928]], "relaxed_in": "r²SCAN", "starting_structure": "a guess, made by putting other elements into another crystal's structure, with its cell estimated from like compounds, by learned potentials and a fit to DFT's volumes"}, "ground_state": {"method": "r²SCAN", "program": "dft", "energy_above_hull_meV_per_atom": 0, "magnetic_order": "none"}, "notes_on_the_results": {"notes": ["Every transition is moved up by 1.26 eV, which makes the least direct gap 9.09 eV, as in HSE06. That is also its band gap.", "The transition across r²SCAN's least direct gap, at Γ, is forbidden or nearly so: its Kane energy 2|p|²/m is under 0.01 eV. The first transition at that point whose mean Kane energy is 1 eV or more lies 0.14 eV higher.", "Some polarisation reaches 1 per μm at 9.24 eV, and at 9.53 eV all of them do, a spread of 0.30 eV. By axis, it is first reached at 9.24 eV across c and 9.53 eV along c.", "Up to 16 eV, the mean ε₂, smoothed by 0.1 eV, has a peak of 3.2 at 14.5 eV.", "Spin–orbit coupling, which is left out, narrows the least direct gap by 0.16 eV, and may move the onsets by as much."]}, "run_times": {"this_property": ["HSE06 single point with band energies (18 atoms, 25 k-points, bands at 4 k-points): 17 s on 16 vCPUs (AMD EPYC).", "r²SCAN single point with independent-particle optics, 2 runs (18 atoms, 4×4×4 k-mesh): 9 s (1 k-point for the optics, 45 empty bands) and 5.8 min (68 empty bands, k·p interpolation between the k-points) on 4 vCPUs (AMD EPYC).", "Together these used 28 vCPU-minutes."]}}